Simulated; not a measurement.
{"property": "core-level binding energies and their shifts (XPS)", "surface": "bare α-Al₂O₃(0001)", "species": "AlMeCl2 (dichloro(methyl)aluminium), adsorbed whole. Its Al is bonded to 3 O of the surface; 2 of its Cl are each bonded to 1 Al of the surface; its C is bonded to 1 Al of the surface.", "structure_from": "r²SCAN+rVV10 in our DFT code relaxed it, after a search with a learned potential. It's the lowest structure found in which the adsorbate stays whole, and its reactions, which may lead lower, weren't searched for. In that functional it lies at -5.03 eV from the clean slab and the free adsorbate.", "series": ["Core levels after adsorption of the methylaluminium chlorides on bare α-Al₂O₃(0001), changing the number of Cl", "Core levels after adsorption of compounds of Al on bare α-Al₂O₃(0001), changing the ligands", "Core levels after adsorption of AlMeCl2 on bare oxides, changing the oxide", "Core levels after adsorption of AlMeCl2 on α-Al₂O₃(0001), changing how the surface is ended"], "slab": "The slab was cut from the bulk crystal, with 4 Al–O₃–Al layers, of which the lowest is held. Its back is bare and relaxed. Here its cell has 57 Al, 84 O, C, 3 H and 2 Cl in all, on 1.37 nm², which makes 0.73 of the added species per nm².", "definition": "A binding energy is the energy that takes one electron out of that atom's core shell, with the other electrons relaxed and the nuclei held, as in the main line of an X-ray photoelectron spectrum (XPS). It counts from the clean face's vacuum level, with the substrate's own lines held where they are on the clean face, as spectra are aligned in practice. A measured spectrum counts from the sample's Fermi level, and so lies several eV lower, so it's the distances between the lines here, the substrate's included, that compare with one. A shift is this line less the other, so that a positive one is a higher binding energy. Its initial-state part is the change in the depth of the shell's Kohn–Sham level without a hole, and its final-state part is the rest, which is negative where the hole is better screened. Satellites, multiplets and vibrations are left out.", "method": "Plane-wave PAW DFT in VASP 6.6.1, in r²SCAN, HSE06 and PBEsol, all on that one structure, with a cutoff of 450 eV, real-space projectors, Gaussian smearing of 0.05 eV, the Γ point, and the Coulomb kernel cut off across the vacuum. The PAW files are Al_GW, O, C, H and Cl_GW. Each energy is the difference of two self-consistent total energies, with and without the hole (ΔSCF). The hole is spherical and has no spin, and the rest of the core is frozen. The runs have no spin. The electron leaves the slab. Our own classical correction turns the thin slab, with a hole in every cell, into a thick solid with one hole. It treats the hole as a charge in a layered dielectric (after Komsa and Pasquarello, Phys. Rev. Lett. 110, 095505, 2013), whose permittivity is the slab's own answer to a field in r²SCAN. With a hole the bands' fillings are held, with few or no empty bands, so VASP's warnings of too few bands and of their order are expected. The energy is minimised until a step gains under 3 meV, or for at most 16 steps (twice, if those still gain over 30), in PBEsol from the ground state's orbitals, and then in each other functional from the last one's. That aims at the state which grows out of the ground state, though where the hole pulls an empty level down, electrons can drift into it. Charges are Bader's, from critic2, and count the hole's own. They're only a rough guide to a shift, since a hole makes its atom's basin swell, and the border between two atoms of one element moves easily. So a species' gain of Bader electrons overstates what the hole draws from the slab, most of all where its atom is bonded to the surface. A bond here is a distance within about 0.4 Å of the sum of two covalent radii.", "scale": "The calculation gives only differences, so each functional is made to match one measured line of each element, which no shift depends on: Al 2p3/2 at 72.7 eV from the Fermi level in aluminium (as given by Preobrajenski et al., 2021), with HSE06 made to match r²SCAN on AlCl3 gas instead; Cl 2p3/2 at 207.39 eV in HCl gas (as given by Beach, 1985); C 1s at 290.84 eV in CH4 gas (as given by Wang and Chong, 2025); O 1s at 539.9 eV in H2O gas (as given by Ozaki et al., 2016). ", "known_errors": "Our lab check was on OH, water and small molecules on oxides, half of them on TiO₂. r²SCAN missed 14 measured shifts between two lines of one element in one sample by 0.30 eV on average, or 11% of their mean size (HSE06 by 0.31 eV and PBEsol by 0.29 eV), and by 1.1 at most, and had the right sign in 14 of the 14 of 0.2 eV or more. It missed 4 distances between lines of unlike elements by 0.34 eV on average, or 0.16% (HSE06 by 0.26 eV and PBEsol by 0.53 eV), and by 0.5 at most. That met our own marks. It had no case like this one, with such a species on this sort of substrate, so these values' errors may be larger. The scale of Al is set in a metallic crystal, and carries over to other materials less well. On such scales r²SCAN's binding energies of gases were off from measurements by -0.1 to +0.1 eV for Sn, -1.2 to -0.3 eV for Ti, -1.1 to -0.3 eV for Cr, +0.3 to +0.4 eV for Fe and +0.2 to +0.9 eV for Co (at most 0.3%), and no other element was tested. A distance between such a line and another element's has that error too, and shifts between like compounds should be surer. On the molecules by which we chose the PAW files, r²SCAN's shifts differed on average from those of all-electron PySCF, whose whole core relaxes, by 0.15 eV for Al (6%; 6 molecules; 0.09 eV in the final-state part alone), 0.09 eV for Cl (3%; 7 molecules; 0.03 eV in the final-state part alone), 0.05 eV for C (1%; 10 molecules; 0.03 eV in the final-state part alone) and 0.03 eV for O (2%; 8 molecules; 0.05 eV in the final-state part alone). In tests on a few insulators and semiconductors, a line moved by 0.03 eV on average and 0.16 at most with the holes twice as far apart, at the same coverage (21 holes, in PBEsol); by 0.03 eV on average and 0.10 at most with a thicker slab (9 holes, in PBEsol); by 0.01 eV on average and 0.08 at most with a finer k-mesh (15 holes, in PBEsol); by 0.03 eV on average and 0.13 at most with a cutoff of 600 eV and exact projectors (9 holes, in r²SCAN). Between our thin slabs of one compound, the distance of the substrate's own lines from each other varies by up to about 0.4 eV (0.7 in SrTiO₃). No shift of a surface species from a free molecule was checked against measurements, and such a one also has the error of the face's vacuum level. The lines are for this coverage, and include the field of the species in the other cells. In three PBEsol tests outside metals, a quarter of the coverage moved a line by 0.14 to 0.37 eV, or 14 to 27% of the species' change to the vacuum level. A line also depends on its structure: bonds 0.02 Å shorter moved one molecule's Hf 4f by 0.22 eV.", "substrate": {"about": "Its own lines are of a hole on one atom near the clean slab's middle, which is only 3 Å under its outermost atoms, moved by their initial-state shifts to the mean of that element's atoms there.", "binding_energy_eV": {"Al 2p3/2": {"r²SCAN": 78.69, "HSE06": 78.57, "PBEsol": 78.47}, "O 1s": {"r²SCAN": 535.34, "HSE06": 535.24, "PBEsol": 535.46}}, "electronic_permittivity_in_the_slab's_middle_in_r²SCAN": 3.2, "change_of_the_vacuum_level_from_the_clean_face's_in_r²SCAN_eV": 0.11}, "lines": [{"line": "Al 2p3/2", "atom": "Al1", "which_is": "Al in AlMeCl2, bonded to C and 2 Cl, and to 3 O of the surface", "atoms_like_it_with_itself": 1, "bond_lengths_ang": {"C": [2.16], "Cl": [2.42, 2.43], "surface O": [1.86, 1.88, 1.94]}, "height_over_the_clean_face's_outermost_heavy_atom_ang": 1.1, "binding_energy_eV": {"r²SCAN": 80.34, "HSE06": 80.27, "PBEsol": 80.05}, "shifts": [{"from": "the substrate's own line", "eV": {"r²SCAN": 1.65, "HSE06": 1.7, "PBEsol": 1.57}, "initial-state_part_in_r²SCAN_eV": 1.69, "final-state_part_in_r²SCAN_eV": -0.04}, {"from": "free AlMeCl2's Al bonded to C and 2 Cl", "eV": {"r²SCAN": -1.2, "HSE06": -1.26, "PBEsol": -1.34}, "initial-state_part_in_r²SCAN_eV": 0.07, "final-state_part_in_r²SCAN_eV": -1.27}], "in_r²SCAN": {"bader_charge_without_and_with_the_hole_e": [2.46, 2.64], "species'_gain_of_bader_electrons_with_the_hole": 0.32, "correction_for_the_hole's_images_already_included_eV": 2.35}}, {"line": "Cl 2p3/2", "atom": "Cl2", "which_is": "Cl in AlMeCl2, bonded to Al, and to Al of the surface", "atoms_like_it_with_itself": 2, "bond_lengths_ang": {"Al": [2.43], "surface Al": [2.26]}, "height_over_the_clean_face's_outermost_heavy_atom_ang": 2.5, "binding_energy_eV": {"r²SCAN": 204.93, "HSE06": 204.9, "PBEsol": 204.94}, "shifts": [{"from": "free AlMeCl2's Cl bonded to Al", "eV": {"r²SCAN": -0.96, "HSE06": -0.99, "PBEsol": -0.97}, "initial-state_part_in_r²SCAN_eV": 0.13, "final-state_part_in_r²SCAN_eV": -1.09}], "in_r²SCAN": {"bader_charge_without_and_with_the_hole_e": [-0.83, -0.02], "species'_gain_of_bader_electrons_with_the_hole": 0.16, "correction_for_the_hole's_images_already_included_eV": 2.46}}, {"line": "C 1s", "atom": "C3", "which_is": "C in AlMeCl2, bonded to 3 H and Al, and to Al of the surface", "atoms_like_it_with_itself": 1, "bond_lengths_ang": {"H": [1.09, 1.09, 1.12], "Al": [2.16], "surface Al": [2.14]}, "height_over_the_clean_face's_outermost_heavy_atom_ang": 2.3, "binding_energy_eV": {"r²SCAN": 289.56, "HSE06": 289.58, "PBEsol": 289.64}, "shifts": [{"from": "free AlMeCl2's C bonded to 3 H and Al", "eV": {"r²SCAN": -0.81, "HSE06": -0.84, "PBEsol": -0.83}, "initial-state_part_in_r²SCAN_eV": 0.21, "final-state_part_in_r²SCAN_eV": -1.02}], "in_r²SCAN": {"bader_charge_without_and_with_the_hole_e": [-0.81, -1.43], "species'_gain_of_bader_electrons_with_the_hole": 0.16, "correction_for_the_hole's_images_already_included_eV": 2.48}}, {"line": "O 1s", "atom": "O4", "which_is": "surface O bonded to 3 Al, and to Al of the species", "atoms_like_it_with_itself": 3, "bond_lengths_ang": {"Al": [1.79, 1.85, 2.01], "species Al": [1.86]}, "height_over_the_clean_face's_outermost_heavy_atom_ang": -0.2, "binding_energy_eV": {"r²SCAN": 536.47, "HSE06": 536.38, "PBEsol": 536.55}, "shifts": [{"from": "the substrate's own line", "eV": {"r²SCAN": 1.13, "HSE06": 1.15, "PBEsol": 1.09}, "initial-state_part_in_r²SCAN_eV": 0.83, "final-state_part_in_r²SCAN_eV": 0.3}], "in_r²SCAN": {"bader_charge_without_and_with_the_hole_e": [-1.69, -0.98], "correction_for_the_hole's_images_already_included_eV": 2.22}}, {"line": "Al 2p3/2", "atom": "Al5", "which_is": "surface Al bonded to 3 O, and to Cl of the species", "atoms_like_it_with_itself": 2, "bond_lengths_ang": {"O": [1.71, 1.71, 1.8], "species Cl": [2.26]}, "height_over_the_clean_face's_outermost_heavy_atom_ang": 0.4, "binding_energy_eV": {"r²SCAN": 79.09, "HSE06": 79.02, "PBEsol": 78.94}, "shifts": [{"from": "the substrate's own line", "eV": {"r²SCAN": 0.4, "HSE06": 0.45, "PBEsol": 0.46}, "initial-state_part_in_r²SCAN_eV": 0.11, "final-state_part_in_r²SCAN_eV": 0.29}], "in_r²SCAN": {"bader_charge_without_and_with_the_hole_e": [2.46, 2.88], "correction_for_the_hole's_images_already_included_eV": 2.26}}, {"line": "Al 2p3/2", "atom": "Al6", "which_is": "surface Al bonded to 3 O, and to C of the species", "atoms_like_it_with_itself": 1, "bond_lengths_ang": {"O": [1.71, 1.71, 1.79], "species C": [2.14]}, "height_over_the_clean_face's_outermost_heavy_atom_ang": 0.4, "binding_energy_eV": {"r²SCAN": 79.06, "HSE06": 78.99, "PBEsol": 78.91}, "shifts": [{"from": "the substrate's own line", "eV": {"r²SCAN": 0.37, "HSE06": 0.42, "PBEsol": 0.44}, "initial-state_part_in_r²SCAN_eV": 0.1, "final-state_part_in_r²SCAN_eV": 0.27}], "in_r²SCAN": {"bader_charge_without_and_with_the_hole_e": [2.46, 2.86], "correction_for_the_hole's_images_already_included_eV": 2.26}}], "agreement_of_the_functionals": {"shifts_whose_sign_they_agree_on": 7, "shifts_whose_sign_they_disagree_on": 0, "their_mean_span": "0.07 eV, or 8% of the shifts' mean size"}, "clean_face's_top_atoms'_binding_energies_in_r²SCAN_eV": ["Al bonded to 3 O, 0.0 Å deep: 79.04", "O bonded to 3 Al, 0.1 Å deep: 535.48", "Al bonded to 6 O, 1.0 Å deep: 78.19", "Al bonded to 6 O, 1.3 Å deep: 78.65"], "structure": {"about": "In Å, with z along the outward normal. The atoms with lines are numbered, and the rest of the species and the slab's nearest atoms follow.", "cell_ang": [[12.576, 0.0, 0.0], [-6.288, 10.891, 0.0], [0.0, 0.0, 20.0]], "atoms": ["Al1 0.00 0.00 0.00", "Cl2 -0.44 -1.97 1.34", "C3 1.67 0.67 1.20", "O4 1.23 -0.56 -1.28", "Al5 -0.99 -2.67 -0.73", "Al6 2.56 0.51 -0.74", "H 1.34 0.07 2.05", "H 1.53 1.72 1.45", "H 2.77 0.50 1.30", "Cl -1.53 1.29 1.35", "O 4.09 -0.10 -1.22", "O 0.53 -3.21 -1.32", "O 2.30 2.10 -1.30", "O -2.27 -3.67 -1.23", "O -1.20 -0.94 -1.19", "Al 1.67 -2.13 -2.16", "O -0.34 1.38 -1.23", "Al -0.11 -0.05 -2.68", "Al -1.95 2.04 -0.73", "O 0.29 -1.64 -3.45", "O 2.78 -1.15 -3.39", "O 1.06 1.11 -3.44", "O 3.17 -2.52 -1.23", "Al -1.91 -5.21 -2.10", "Al 0.79 2.54 -2.14", "Al 5.25 0.99 -2.09", "O -0.39 -5.64 -1.24", "O 4.87 2.52 -1.23", "O -2.50 -1.99 -3.37", "Al -2.79 -0.55 -2.12", "O -3.90 -1.65 -1.22", "O -3.17 0.99 -1.31", "O -0.80 -4.28 -3.42", "O 3.89 1.48 -3.41"]}, "run_times": ["the ground state of a slab in VASP, in PBEsol and then r²SCAN and then HSE06, with its answer to a field (147 atoms): 1,214 s on 16 vCPUs (AMD EPYC).", "a core hole of a slab in VASP, in PBEsol and then r²SCAN and then HSE06, 6 runs (147 atoms): 586 to 835 s each on 16 vCPUs (AMD EPYC, Intel Xeon)."]}